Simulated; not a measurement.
{"material": "amorphous Ge₂₉Si₂₄Te₃₁Se₁₆", "nominal_atomic_percent": {"Ge": 29.0, "Se": 16.0, "Si": 24.0, "Te": 31.0}, "how_its_cells_were_made": "A learned potential (a NEP) cooled 6 melts of about 100 atoms (starting temperature 1200 K) at 0.7 K/ps, under 0.3 GPa, and another, PET-MAD, annealed them. VASP, in r²SCAN+rVV10 without spin, then relaxed each glass's atoms and volume at 0 K. The melts were cooled under a load, which was chosen to bring six trial glasses near their measured densities. So fast a quench leaves more disorder than a real glass has, and the composition may really crystallise or unmix.", "cell": "Number 5 of 6. One cell's values scatter about the glass's.", "atoms_in_the_cell": {"Ge": 29, "Se": 16, "Si": 24, "Te": 31}, "structure": {"method": "A learned potential's quench, last relaxed in r²SCAN+rVV10 by our DFT code.", "cubic_cell_side_angstrom": 14.258, "positions_angstrom": {"Ge": [[6.12, 11.22, 11.58], [7.14, 12.14, 7.17], [9.6, 9.99, 3.3], [11.93, 4.28, 12.57], [9.01, 13.06, 1.18], [8.42, 1.22, 4.61], [12.52, 14.04, 5.56], [4.22, 2.06, 10.6], [6.44, 4.22, 8.06], [12.49, 5.14, 2.01], [0.1, 1.13, 13.8], [11.43, 14.08, 11.34], [7.22, 3.05, 5.95], [7.09, 13.32, 4.91], [11.73, 11.61, 12.22], [8.21, 5.58, 3.03], [11.27, 9.28, 11.23], [13.24, 10.07, 6.14], [13.2, 3.57, 7.92], [2.72, 3.41, 9.11], [3.49, 4.13, 5.44], [4.22, 11.97, 10.11], [0.72, 14.06, 10.39], [3.2, 14.01, 11.08], [14.06, 2.43, 3.01], [3.48, 7.01, 7.75], [7.69, 9.8, 10.31], [6.61, 2.71, 10.09], [8.83, 4.57, 0.67]], "Se": [[11.99, 0.34, 0.0], [3.07, 9.63, 2.47], [9.41, 11.34, 9.69], [5.27, 6.99, 11.09], [3.98, 8.23, 5.71], [6.82, 5.01, 13.61], [10.89, 4.99, 10.16], [13.85, 11.13, 13.31], [2.28, 9.11, 12.07], [0.36, 0.01, 2.48], [2.07, 2.26, 5.52], [0.16, 7.75, 0.87], [3.09, 2.0, 2.07], [0.63, 11.57, 4.93], [13.04, 7.66, 11.76], [4.78, 14.06, 4.65]], "Si": [[12.66, 13.37, 1.81], [4.67, 8.33, 9.28], [1.16, 7.4, 7.52], [14.2, 5.68, 8.65], [1.76, 7.91, 5.28], [4.24, 8.22, 12.77], [12.82, 11.14, 1.09], [8.81, 5.96, 10.52], [7.84, 4.13, 11.75], [6.86, 8.54, 8.41], [1.08, 2.45, 7.61], [12.44, 6.76, 9.76], [1.18, 9.7, 3.82], [9.02, 13.45, 10.57], [3.06, 9.88, 10.05], [8.9, 4.54, 5.12], [2.27, 7.61, 1.78], [10.93, 3.39, 4.9], [4.11, 4.74, 7.67], [7.74, 6.3, 8.41], [13.64, 9.32, 2.4], [5.04, 1.51, 3.19], [4.22, 1.36, 0.18], [5.48, 3.45, 4.36]], "Te": [[3.52, 3.14, 12.83], [11.29, 2.63, 2.51], [1.81, 5.83, 3.72], [11.43, 11.93, 6.77], [10.77, 13.25, 3.47], [12.93, 12.33, 9.81], [9.61, 6.35, 6.69], [8.2, 7.94, 2.03], [10.34, 10.59, 0.67], [5.72, 9.94, 13.83], [7.5, 0.43, 8.87], [7.51, 13.21, 12.62], [9.63, 2.69, 12.94], [4.52, 11.85, 7.56], [11.96, 8.42, 4.0], [8.86, 8.1, 12.04], [10.87, 6.19, 14.26], [0.91, 14.18, 7.77], [7.15, 11.79, 2.68], [1.57, 5.3, 10.56], [12.94, 4.74, 5.53], [3.41, 13.38, 13.6], [13.73, 1.97, 11.18], [0.98, 9.74, 8.55], [6.58, 1.34, 1.18], [0.08, 3.75, 0.5], [11.16, 8.63, 8.66], [7.57, 9.62, 6.28], [5.68, 5.46, 2.94], [3.62, 6.39, 0.11], [10.45, 1.44, 6.5]]}}, "density": {"method": "The volume that VASP's r²SCAN+rVV10 gave after the learned potential's quench.", "known_error": "It was about 4% under the measured density in 32 chalcogenide glasses and films.", "g_per_cm3": 4.58}, "thermal_conductivity": {"method": "Calculated by the harmonic theory of Allen and Feldman, in r²SCAN+rVV10 without spin, by our plane-wave PAW DFT code. That relaxed the cell's atoms again at its volume, to 0.003 eV/Å, and found its force constants by perturbation theory, at 300 eV and Γ. They were interpolated to 4×4×4 wavevectors. The long-ranged forces of the Born charges are left out in this cell, where the filled and empty levels at that k-point, which may be a defect's, lie within 0.5 eV, and the levels there are smeared by 0.05 eV. A mode's diffusivity sums its couplings to the others by the heat flux, and we gave that sum's delta function a Gaussian's standard deviation of 0.42 meV, which is four spacings of the lower half of the modes. The modes have Bose–Einstein statistics, and the structure is frozen at every temperature. Anharmonicity, the long free paths of sound waves, any electrons' heat and a film's interfaces are left out.", "known_error": "It usually reads low, and it failed its check on changes. For about 35 chalcogenide glasses and films at room temperature, it gave a median of about 0.75 of the measured value, and 0.6 to 1.15 for eight in ten. Most bulk selenides read about 0.7, as did Ge₂Sb₂Te₅, the best-measured film, while one laboratory's films and two Te-rich glasses mostly read high. It followed the changes among bulk Ge–Ga–Se glasses, but among like tellurides it did worse than assuming none. Other temperatures are unchecked, and many such glasses soften or crystallise below 600 K.", "at_300_k_w_per_m_k": 0.164, "along_x_y_and_z_at_300_k_w_per_m_k": [0.152, 0.17, 0.17], "by_temperature_w_per_m_k": {"100 K": 0.147, "150 K": 0.156, "200 K": 0.161, "250 K": 0.163, "300 K": 0.164, "400 K": 0.165, "500 K": 0.166, "600 K": 0.166}}, "run_times": ["r²SCAN+rVV10 relaxation, perturbation theory and Allen–Feldman sums in our DFT code (100 atoms): 920 s on 16 vCPUs (AMD EPYC)."]}